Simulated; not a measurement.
{"material": "amorphous SiO₂/largely crystalline HfO₂ with an oxide layer of 75% Pr and 25% Gd", "family": "dipole layers between amorphous silica and largely crystalline hafnia", "design": {"dopant": "Pr", "codopant": "Gd", "share": 25}, "added_cations_1e14_per_cm2": {"Gd": 1.81, "Pr": 5.44}, "method": "Learned potentials made this structure. NEP89 quenched the two films, and PET-MAD relaxed them, and then, with every mass set to 25 u, melted the middle of the stack at 5000 K, held it at 3200 K for 4.5 ps, cooled it to 1400 K in 9 ps and then to 100 K, and relaxed it. r²SCAN in VASP at 420 eV (PAW, Γ point, dipole correction) then relaxed it for up to 12 steps, towards 0.12 eV/Å. Atoms tagged 0 stayed where the potentials put them, and those tagged 2 moved as one body. A threshold shift is the vacuum step of a blank, which is the same stack with a layer of HfO₂, less this stack's. The learned potential is poor for open 4f shells, so it melted Y in place of Gd, and only the DFT relaxation tells the two apart. There Gd is trivalent, with its 4f electrons held in the core, so their levels are left out of the gap. The learned potential is poor for open 4f shells, so it melted La in place of Pr, and only the DFT relaxation tells the two apart. There Pr is trivalent, with its 4f electrons held in the core, so their levels are left out of the gap. Our DFT code has no PAW file of Eu, Gd or Yb with 4f in the core, so VASP calculated these cells. The undoped ones are our DFT code's.", "check_against_measurements": "This method missed its check: for six elements, differences between mean shifts were 0.32 V off, where 0.25 was allowed and predicting no change gives 0.44. That supports a large change's direction, and not its size. The other quantities are unchecked. Measured with Gd alone, in other stacks: about −0.35 V from a cap of unknown dose, though +0.11 V without the gate's silicon overlayer (Caraveo-Frescas et al., Applied Physics Letters, 2012). No measured shift was compared for Pr.", "limits": "There is no silicon channel, gate metal or fixed charge, and the layer was put at the interface by hand. The potentials have no explicit long-range electrostatics. PET-MAD's energies favour large dipoles more than r²SCAN's do, so it probably exaggerates differences between layers. The slab's free faces can set its gap. The melt's height is fixed by an assumed volume for each oxide, which the added thickness mostly repeats.", "note": "This is one small glass. Its step scatters from glass to glass by 0.6 to 1.2 V, depending on the layer, so only the mean of many is a prediction. A state's shares are of its weight inside VASP's PAW spheres, and another division would give other shares.", "caution": "Some of these results are doubtful; see the notes after them.", "zero_of_the_shifts": "The blank only adds HfO₂ to HfO₂, which should shift nothing, yet its vacuum step lies 0.26 ± 0.05 V from that of the stack with no layer, for an unknown cause. So the zero of these shifts is unsure by about that much, and those from the blank were mostly more negative than the measured ones.", "threshold_shift_of_all_cells_V": {"mean": -0.551, "standard_error": 0.065, "cells": 128, "mean_from_the_stack_with_no_layer": -0.287}, "r2SCAN": {"vacuum_step_hafnia_less_silica_eV": -1.407, "slab_gap_eV": 3.552, "highest_filled_state_shares": {"O": 0.89, "Si": 0.0, "Hf": 0.02, "Gd": 0.03, "Pr": 0.06}, "lowest_empty_state_shares": {"O": 0.14, "Si": 0.0, "Hf": 0.86, "Gd": 0.0, "Pr": 0.0}, "threshold_shift_V": -0.45, "largest_force_left_eV_per_angstrom": 0.87, "dopants": {"Gd": {"effective_coordination_number": 6.03, "oxygen_bond_angstrom": 2.357, "share_of_its_oxygens_on_Si": 0.36, "share_of_its_oxygens_on_Hf": 0.64}, "Pr": {"effective_coordination_number": 5.62, "oxygen_bond_angstrom": 2.408, "share_of_its_oxygens_on_Si": 0.38, "share_of_its_oxygens_on_Hf": 0.54}}, "Si_O_Si_bridges": 44, "oxygens_on_one_Si": 8, "O_O_bonds": 0}, "structure_from_the_learned_potentials": {"cell_angstrom": [10.5, 10.5, 30.0], "elements": "O O Si O Si O O O O O Si Si O O O O O O O Si O O Si O O O O O Si O O O O Si O Si O Si O O Si O O O Si O O O Si O Si Si Si Si Si O O O O O O O O O Si Si Si Si O Si O Si Hf O O O Hf Hf O O O O O O Hf Hf O O O O O O O O O O O O O O O Hf Hf O O Hf Hf O O Hf Hf O O O Hf O O Hf Hf Hf O Hf O O O O O Hf O O Hf Hf O Hf O O O O Hf Hf O O Hf Hf O Gd O O O Pr O Pr Pr O Pr O Gd O Pr O O O Pr O", "tags": "00010011011110000011101100110101000001010110010010111111110011111000000011221221212122212111122122222211211112222122112211212112221121111212111211111111111111111111", "positions_angstrom": [[3.497, 2.172, 6.568], [4.709, 10.22, 8.895], [0.591, 2.062, 8.93], [7.656, 2.701, 9.762], [2.102, 1.363, 6.578], [1.678, 7.81, 5.47], [0.744, 2.015, 10.494], [1.283, 3.61, 12.462], [9.574, 1.588, 8.586], [8.518, 0.444, 10.803], [6.921, 4.121, 10.089], [8.279, 6.568, 11.502], [5.563, 3.731, 10.842], [1.025, 2.388, 5.913], [9.637, 4.157, 6.661], [4.038, 8.484, 6.122], [7.383, 0.137, 8.537], [5.687, 0.768, 6.728], [4.766, 8.303, 10.999], [4.059, 5.878, 14.039], [9.849, 6.376, 10.928], [10.448, 8.305, 9.203], [4.755, 2.381, 10.487], [7.595, 5.136, 11.189], [1.365, 6.654, 7.851], [8.922, 6.267, 8.282], [7.95, 7.65, 10.291], [2.476, 8.298, 10.014], [2.509, 8.99, 6.228], [9.147, 9.81, 13.012], [2.26, 10.498, 5.703], [3.42, 2.666, 11.4], [4.19, 7.248, 8.499], [8.236, 1.189, 9.405], [9.948, 6.637, 5.935], [6.011, 10.142, 7.869], [7.526, 5.428, 6.241], [4.062, 8.591, 9.59], [5.747, 3.474, 6.643], [5.979, 9.481, 12.833], [4.978, 2.168, 7.182], [8.264, 7.206, 12.986], [9.628, 1.998, 12.609], [4.911, 2.234, 8.826], [9.001, 5.64, 6.79], [4.897, 5.069, 15.138], [5.216, 6.1, 6.603], [1.629, 1.094, 8.127], [0.662, 2.127, 12.091], [0.963, 3.523, 8.29], [4.673, 8.488, 12.647], [9.339, 7.189, 9.532], [5.794, 0.599, 12.725], [2.931, 3.496, 12.748], [8.86, 8.495, 13.917], [5.038, 7.062, 13.399], [3.46, 5.033, 12.738], [3.042, 2.949, 14.261], [6.573, 4.87, 8.696], [2.074, 9.091, 7.781], [7.292, 1.155, 13.107], [5.412, 1.076, 11.215], [1.479, 0.961, 12.772], [4.912, 1.058, 13.968], [8.674, 0.715, 12.383], [6.244, 4.941, 7.089], [4.938, 7.596, 7.131], [1.471, 7.997, 8.776], [6.199, 8.6, 7.403], [1.042, 6.544, 6.252], [1.518, 5.007, 5.968], [0.704, 3.779, 6.688], [9.793, 8.973, 20.406], [4.715, 1.743, 17.007], [6.409, 6.453, 22.715], [9.909, 3.93, 22.525], [6.45, 3.834, 20.456], [8.159, 5.338, 23.007], [8.155, 9.217, 24.46], [8.203, 10.358, 20.782], [6.409, 3.929, 22.523], [8.192, 5.044, 20.907], [2.909, 6.453, 22.716], [9.656, 9.919, 18.555], [4.658, 5.339, 23.007], [1.157, 0.09, 22.992], [8.162, 6.778, 24.527], [8.045, 2.582, 20.106], [9.908, 1.21, 22.707], [1.36, 4.514, 17.115], [8.069, 7.834, 20.65], [10.211, 2.009, 18.743], [4.686, 5.03, 20.934], [4.656, 9.218, 24.464], [4.659, 6.778, 24.53], [1.168, 5.039, 20.712], [6.406, 9.181, 22.511], [4.657, 3.964, 24.476], [9.909, 6.456, 22.705], [4.656, 1.522, 24.521], [9.909, 9.184, 22.509], [6.409, 7.928, 24.097], [4.645, 6.342, 19.269], [6.416, 0.058, 18.781], [2.909, 9.179, 22.51], [8.2, 6.358, 19.207], [10.028, 3.526, 20.402], [1.169, 2.522, 20.854], [5.137, 9.046, 16.131], [1.158, 5.338, 23.006], [9.909, 7.926, 24.092], [1.159, 3.964, 24.478], [1.158, 1.522, 24.523], [9.784, 4.783, 18.789], [2.909, 7.927, 24.098], [2.908, 1.205, 22.705], [10.176, 7.312, 19.353], [4.523, 1.046, 18.874], [9.909, 2.672, 24.105], [6.408, 2.671, 24.103], [4.615, 10.369, 20.777], [1.279, 0.826, 18.044], [8.157, 3.964, 24.479], [9.925, 4.731, 14.742], [2.907, 3.929, 22.522], [4.723, 7.857, 20.666], [1.517, 1.946, 16.437], [4.657, 0.089, 22.991], [1.154, 6.777, 24.527], [6.408, 1.206, 22.709], [8.35, 1.006, 18.848], [2.848, 3.53, 20.42], [8.158, 1.522, 24.525], [3.008, 9.012, 20.392], [1.146, 9.858, 20.733], [6.434, 5.072, 18.905], [1.016, 7.06, 17.051], [1.157, 9.217, 24.463], [1.203, 5.866, 18.655], [8.158, 0.092, 22.992], [3.056, 10.087, 18.619], [2.638, 7.368, 19.284], [6.406, 9.026, 20.312], [2.908, 2.671, 24.101], [2.737, 2.141, 18.8], [3.233, 3.56, 16.605], [4.394, 6.567, 17.318], [10.26, 7.976, 14.522], [8.067, 1.586, 16.996], [6.327, 7.0, 16.154], [3.137, 4.811, 18.872], [9.908, 3.541, 16.583], [2.624, 0.534, 14.541], [3.374, 9.136, 13.292], [6.369, 0.395, 15.829], [4.87, 2.57, 20.156], [9.901, 8.362, 16.797], [7.951, 8.836, 15.215], [0.681, 5.948, 13.641], [2.729, 6.535, 14.706], [1.185, 9.863, 16.618], [8.405, 6.735, 17.229], [2.964, 8.177, 16.571], [6.406, 7.615, 18.807]]}, "structure_after_r2SCAN": {"cell_angstrom": [10.5, 10.5, 30.0], "elements": "O O Si O Si O O O O O Si Si O O O O O O O Si O O Si O O O O O Si O O O O Si O Si O Si O O Si O O O Si O O O Si O Si Si Si Si Si O O O O O O O O O Si Si Si Si O Si O Si Hf O O O Hf Hf O O O O O O Hf Hf O O O O O O O O O O O O O O O Hf Hf O O Hf Hf O O Hf Hf O O O Hf O O Hf Hf Hf O Hf O O O O O Hf O O Hf Hf O Hf O O O O Hf Hf O O Hf Hf O Gd O O O Pr O Pr Pr O Pr O Gd O Pr O O O Pr O", "tags": "00010011011110000011101100110101000001010110010010111111110011111000000011221221212122212111122122222211211112222122112211212112221121111212111211111111111111111111", "positions_angstrom": [[3.497, 2.172, 6.568], [4.709, 10.22, 8.895], [0.591, 2.062, 8.93], [7.647, 2.681, 9.727], [2.102, 1.363, 6.578], [1.678, 7.81, 5.47], [0.768, 2.006, 10.488], [1.486, 3.438, 12.499], [9.574, 1.588, 8.586], [8.601, 0.417, 10.763], [6.926, 4.096, 10.076], [8.371, 6.436, 11.486], [5.587, 3.663, 10.835], [1.025, 2.388, 5.913], [9.637, 4.157, 6.661], [4.038, 8.484, 6.122], [7.383, 0.137, 8.537], [5.687, 0.768, 6.728], [4.771, 8.36, 10.953], [4.65, 5.489, 13.597], [9.901, 6.287, 10.851], [10.448, 8.305, 9.203], [4.891, 2.255, 10.459], [7.646, 5.036, 11.185], [1.365, 6.654, 7.851], [8.922, 6.267, 8.282], [7.992, 7.578, 10.34], [2.476, 8.309, 10.006], [2.509, 8.99, 6.228], [9.45, 9.529, 12.753], [2.26, 10.498, 5.703], [3.501, 2.365, 11.283], [4.19, 7.248, 8.499], [8.236, 1.189, 9.405], [9.948, 6.637, 5.935], [6.011, 10.142, 7.869], [7.526, 5.428, 6.241], [4.048, 8.606, 9.565], [5.747, 3.474, 6.643], [6.209, 9.303, 12.7], [4.978, 2.168, 7.182], [8.321, 7.024, 12.984], [9.862, 1.747, 12.684], [4.911, 2.234, 8.826], [9.001, 5.64, 6.79], [5.691, 4.642, 14.468], [5.216, 6.1, 6.603], [1.629, 1.094, 8.127], [0.854, 1.962, 12.082], [0.963, 3.523, 8.29], [4.922, 8.295, 12.572], [9.368, 7.164, 9.534], [6.058, 0.424, 12.644], [3.138, 3.282, 12.591], [9.252, 8.236, 13.702], [5.446, 6.78, 12.95], [3.797, 4.757, 12.426], [3.388, 2.763, 14.085], [6.573, 4.87, 8.696], [2.074, 9.091, 7.781], [7.566, 0.854, 13.168], [5.7, 1.016, 11.178], [1.732, 0.771, 12.634], [5.168, 0.791, 13.907], [8.917, 0.494, 12.329], [6.244, 4.941, 7.089], [4.938, 7.596, 7.131], [1.471, 7.997, 8.776], [6.199, 8.6, 7.403], [1.042, 6.544, 6.252], [1.518, 5.007, 5.968], [0.704, 3.779, 6.688], [10.367, 8.41, 19.974], [5.304, 1.451, 16.75], [6.979, 5.861, 22.255], [10.479, 3.338, 22.066], [6.996, 3.3, 20.02], [8.729, 4.746, 22.548], [8.725, 8.625, 24.001], [8.766, 9.785, 20.357], [6.979, 3.337, 22.064], [8.765, 4.505, 20.46], [3.478, 5.861, 22.257], [10.312, 9.486, 18.221], [5.228, 4.747, 22.547], [1.727, -0.501, 22.533], [8.732, 6.186, 24.068], [8.55, 2.053, 19.713], [10.478, 0.618, 22.247], [1.909, 4.08, 16.493], [8.632, 7.298, 20.131], [10.722, 1.489, 18.48], [5.252, 4.517, 20.469], [5.226, 8.626, 24.005], [5.229, 6.186, 24.071], [1.719, 4.494, 20.222], [6.976, 8.589, 22.052], [5.227, 3.372, 24.017], [10.479, 5.864, 22.246], [5.226, 0.93, 24.062], [10.479, 8.592, 22.05], [6.979, 7.336, 23.638], [5.203, 5.779, 18.811], [6.964, -0.477, 18.375], [3.478, 8.587, 22.051], [8.749, 5.806, 18.737], [10.578, 3.014, 19.976], [1.697, 2.028, 20.519], [5.753, 8.52, 15.854], [1.727, 4.746, 22.546], [10.479, 7.334, 23.633], [1.729, 3.372, 24.018], [1.728, 0.93, 24.064], [10.352, 4.255, 18.311], [3.478, 7.335, 23.638], [3.478, 0.613, 22.246], [10.776, 6.809, 18.867], [5.055, 0.555, 18.501], [10.478, 2.08, 23.646], [6.978, 2.079, 23.644], [5.177, 9.803, 20.354], [1.78, 0.246, 17.785], [8.727, 3.372, 24.02], [9.897, 4.334, 14.789], [3.477, 3.337, 22.062], [5.262, 7.299, 20.203], [1.838, 1.419, 16.236], [5.227, -0.503, 22.532], [1.724, 6.185, 24.068], [6.978, 0.614, 22.25], [8.884, 0.478, 18.52], [3.368, 2.977, 19.992], [8.728, 0.93, 24.066], [3.588, 8.447, 19.921], [1.733, 9.311, 20.266], [7.022, 4.514, 18.456], [1.506, 6.537, 16.481], [1.727, 8.625, 24.004], [1.73, 5.33, 18.109], [8.728, -0.5, 22.532], [3.679, 9.517, 18.186], [3.231, 6.822, 18.72], [6.941, 8.461, 19.855], [3.478, 2.079, 23.642], [3.226, 1.458, 18.596], [4.092, 3.582, 16.121], [5.019, 5.8, 16.832], [10.659, 7.595, 14.138], [8.637, 1.062, 16.672], [6.961, 6.552, 15.696], [3.646, 4.237, 18.403], [10.355, 2.827, 16.295], [2.909, 0.297, 14.405], [3.71, 8.706, 13.535], [6.854, -0.019, 15.56], [5.423, 2.055, 19.775], [10.433, 7.979, 16.475], [8.509, 8.633, 15.092], [1.172, 5.445, 14.25], [3.49, 5.955, 14.612], [1.821, 9.347, 16.256], [8.952, 6.322, 16.836], [3.602, 7.731, 16.209], [6.905, 7.041, 18.37]]}, "notes_on_the_results": {"known_limit": "Where our DFT code holds a lanthanide's 4f shell in the core, it uses pslibrary's PAW files with an added f projector. That projector was set by agreement with VASP, so a repeat in VASP isn't wholly independent. "}, "run_times": ["melt and quench of 2 cells with the learned potential PET-MAD, 64 runs (164 atoms): 1,934 to 5,823 s each on 4 vCPUs (AMD EPYC, Intel Xeon).", "r²SCAN relaxation in VASP, 128 runs (164 atoms): 898 to 4,539 s each on 16 vCPUs (AMD EPYC, Intel Xeon).", "HSE06 single point in VASP, 4 runs (164 atoms): 1,324 to 2,390 s each on 16 vCPUs (AMD EPYC, Intel Xeon)."]}